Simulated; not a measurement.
{"formula": "Ca2MgGe2O7", "space_group": "P-42_1m", "property": "relaxed structure and formation energy", "method": {"name": "r²SCAN", "program": "dft", "known_error": "On oxides and halides in our tests, it missed measured formation enthalpies by 0.07 eV per atom and volumes by 1% on average. Its competing phases and elements may have used any of our builds. Put on one zero, their energies agreed within 0.13 meV per atom in nine of ten, but about one magnetic run in fifty ended in another state."}, "notes": ["A learned potential took the relaxation's first steps, and DFT finished it. No distortion of lower symmetry was looked for, except any that an order of spins or orbitals brings, so the crystal may be unstable against one.", "The hull is built from a list of measured and predicted phases of these elements, in the same method. Most of those were relaxed by a learned potential and then loosely by DFT, which in a few left the potential's cell as it was.", "A label such as O1 counts that element's sites, in the structure's order.", "The formation energy is relative to fcc Ca, hcp Mg, diamond Ge and O₂ molecules.", "Our list of phases has no other structure of this formula, so none was compared.", "The gap in r²SCAN is typically 20 to 30% too narrow, by our tests."], "structure": {"cell": {"a": 7.982, "c": 5.143}, "sites": [["Ca", "4e", 0.1664, 0.6664, 0.4896], ["Mg", "2a", 0, 0, 0], ["Ge", "4e", 0.3554, 0.8554, 0.0595], ["O", "2c", 0, 0.5, 0.7952], ["O", "4e", 0.3605, 0.8605, 0.7246], ["O", "8f", 0.0864, 0.1726, 0.7775]], "relaxed_in": "r²SCAN", "before_relaxation": {"source": "a calculated one from the Open Quantum Materials Database", "space_group": "P-42_1m", "cell": {"a": 7.911, "c": 5.1}, "sites": [["Ca", "4e", 0.1657, 0.6657, 0.4927], ["Mg", "2a", 0, 0, 0], ["Ge", "4e", 0.3536, 0.8536, 0.0591], ["O", "2c", 0, 0.5, 0.793], ["O", "4e", 0.3597, 0.8597, 0.72], ["O", "8f", 0.0858, 0.1702, 0.7712]]}}, "values": {"formation_energy_eV_per_atom": -2.574, "energy_above_hull_meV_per_atom": 54, "cohesive_energy_eV_per_atom": 5.37, "band_gap_eV": 4.32, "gap_is_direct": false, "least_direct_gap_eV": 4.43, "density_g_per_cm3": 3.67, "volume_Å3_per_atom": 13.65, "magnetic_order": "none", "dimensions_of_bonding": 3, "is_polar": false, "nearest_neighbours_Å": {"Ge–O": 1.72, "Mg–O": 1.92, "Ca–O": 2.4}, "neighbours": {"Ca": "8 O at 2.40 to 2.81 Å", "Mg": "4 O at 1.92 Å [MgO₄ tetrahedron]", "Ge": "4 O (1 at 1.72, 2 at 1.75 and 1 at 1.80 Å) [GeO₄ tetrahedron, angles 100 to 120°]", "O1": "2 Ge at 1.80 Å (131° apart) and 2 Ca at 2.45 Å", "O2": "1 Ge at 1.72 Å and 3 Ca (1 at 2.50 and 2 at 2.69 Å)", "O3": "1 Ge at 1.75 Å, 1 Mg at 1.92 Å and 2 Ca at 2.40 and 2.81 Å"}, "shortest_distances_of_other_pairs_Å": {"Ca–Ge": 3.07, "Mg–Ge": 3.08, "Ge–Ge": 3.26, "Ca–Ca": 3.76, "Ca–Mg": 3.9}, "lowest_mixture_of_other_formulas": [{"formula": "Ca2GeO4", "space_group": "Pnma", "share_of_atoms": 0.438, "formation_energy_eV_per_atom": -2.803, "structure_is_from": "the Materials Project"}, {"formula": "CaMgGe2O6", "space_group": "C2/c", "share_of_atoms": 0.417, "formation_energy_eV_per_atom": -2.464, "structure_is_from": "OQMD"}, {"formula": "Mg2GeO4", "space_group": "Fd-3m", "share_of_atoms": 0.146, "formation_energy_eV_per_atom": -2.568, "structure_is_from": "the Materials Project"}], "energy_above_that_mixture_meV_per_atom": 54}, "notes_on_the_results": {"notes": ["Through its 8 O, Ca shares a face with 1 Ca, edges with 4 Ca and 3 Ge, and corners with 4 Mg and 3 Ge. Through its 4 O, Mg shares corners with 8 Ca and 4 Ge. Through its 4 O, Ge shares edges with 3 Ca, and corners with 3 Ca, 2 Mg and 1 Ge (Ge–O–Ge 131°).", "No moments survive from a start with parallel spins.", "The band gap is indirect, from a point near k = (0.33, 0.3, 0.5) to Γ. The least direct gap lies at Γ. Here k is in the reciprocal axes of the conventional cell."]}, "run_times": {"relaxation_and_ground_state": ["The learned potential PET-MAD, first guess at the structure, which DFT may not use (24 atoms): 15 s on 4 vCPUs (Intel Xeon).", "r²SCAN single point, 2 runs (24 atoms): 26 s (24 k-points, spin-polarised) and 33 s (175 k-points) on 4 vCPUs (AMD EPYC).", "r²SCAN relaxation (24 atoms, 24 k-points, 4 steps): 26 s on 4 vCPUs (AMD EPYC).", "r²SCAN single point with band energies (24 atoms, 24 k-points, bands at 39 k-points): 21 s on 16 vCPUs (AMD EPYC).", "r²SCAN single point with band energies, 2 runs (24 atoms, 24 k-points): 25 s (bands at 10 k-points) and 26 s (bands at 13 k-points) on 4 vCPUs (AMD EPYC).", "Together these used 16 vCPU-minutes."]}}